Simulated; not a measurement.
{"formula": "CuS", "space_group": "P6_3/mmc", "property": "the band gap in LAK, TASK, mTASK or HLE17, semilocal stand-ins for a hybrid", "method": {"name": "a meta-GGA made for gaps, starting from the crystal as relaxed in r²SCAN", "program": "VASP 6.6.1", "settings": {"functional": "LAK"}, "run_in": "LAK", "in_general": "Each meta-GGA is self-consistent on the ground state's structure and magnetic order, without spin–orbit coupling. Against measured gaps, our mean signed errors for s–p semiconductors and for insulators over 4.5 eV were: TASK +0.1 and −0.5 eV, mTASK +0.4 and +0.5, LAK −0.2 and −2.4, HLE17 −0.3 and −1.7, and r²SCAN −0.6 and −2.5. All were low for oxides with empty d shells, and TASK averaged −0.7 in oxides and fluorides. VASP gives the levels, and our own scripts find the band edges. Any check in GPAW calls Libxc through a wrapper of our own for LAK and HLE17, and makes some of its PAW files afresh."}, "structure": {"cell": {"a": 3.771, "c": 16.34}, "sites": [["Cu", "2c", "1/3", "2/3", 0.25], ["Cu", "4f", "1/3", "2/3", 0.6071], ["S", "2d", "1/3", "2/3", 0.75], ["S", "4e", 0, 0, 0.0643]], "relaxed_in": "r²SCAN", "starting_structure": "a measured one from the Crystallography Open Database"}, "values": {"band_gap_in_LAK_in_eV": 0, "excess_of_the_least_direct_gap_over_the_band_gap_in_LAK_in_eV": null}, "notes_on_the_results": {"notes": ["Band gap in LAK, by VASP, on the structure that r²SCAN gave: none, so it is a metal. It was run without spin, as the ground state has no moments, so a gap that needs moments, as a Mott insulator's does, would be missed.", "Band gap in r²SCAN itself, by our DFT code in the ground state: none, so it is a metal."]}, "run_times": {"this_calculation": ["VASP, LAK ground state and band-edge search (12 atoms, 128 k-points): 8.4 min on 16 vCPUs (AMD EPYC)."]}}